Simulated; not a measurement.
{"series": "on hydroxylated β-Ga₂O₃(010), with 5.8 terminal OH and 5.8 bridging OH per nm²: GaL₃ binds at O–H and loses L as HL", "what_changes": "the ligand L", "about": "These values are gathered from the members' own records, and the series may have further members that aren't given here. A pair of members is compared in the methods that have both. The methods disagree on it if two put it in opposite orders, each by more than any stated margin, and it's otherwise too close to tell if one is within that margin. Signs are counted likewise. A percentage is null where the mean size is within the margin. Agreement between methods doesn't show that they're right.", "quantities": [{"quantity": "the barrier from the lowest earlier minimum on the surface to the saddle, in eV"}, {"quantity": "the largest rise on the whole way from the reactants to the products, any desorption included, in eV"}, {"quantity": "the saddle's energy from the gas, in eV"}, {"quantity": "the adsorption energy, in eV", "methods_and_checks": ["Plane-wave PAW DFT on slabs in the DFT code, with no zero-point terms. A learned potential proposed the structures, r²SCAN+rVV10 converged them, and any other method is a single point on those. This sort of step missed our check against measurements. Against 4 measured apparent activation energies, of silanes with silica's OH and of water with Al–CH₃, with zero-point terms added, r²SCAN+rVV10 was off by 0.27 eV on average (31% of their mean size), and too low in 2. On the same structures the error was 0.26 eV (30%) in HSE06-D3(BJ), 0.28 eV (33%) in rev-vdW-DF2, 0.48 eV (56%) in RPBE. Of 5 differences over 0.3 eV between those cases, r²SCAN+rVV10 had the right sign in 3, and was off by 0.45 eV (55%) on average. One reference was measured in supercritical CO₂, and one is our slope through two measured rates. No barrier of a metal precursor, or on a nitride, was checked. As a rough test of energies, one molecule's ligand exchanges in r²SCAN+rVV10 released this share of a whole cycle's measured heat, which includes the film's condensation: 72% for Al₂O₃. RPBE has no dispersion term, so can put a state that dispersion binds, as it does a large adsorbed molecule, far too high. The methods' agreement is therefore also counted without it."], "members": [{"member": "Br (monomer)", "note": "Its own record lists a doubt. Its largest rise ends at a product far above its lowest.", "r²SCAN+rVV10": -1.86, "HSE06-D3(BJ)": -1.95, "rev-vdW-DF2": -1.55, "RPBE": -0.43, "ωB97M-V": -1.86}, {"member": "Et", "note": "Its own record lists a doubt.", "r²SCAN+rVV10": -1.34, "HSE06-D3(BJ)": -1.26, "rev-vdW-DF2": -1.05, "RPBE": 0.51, "ωB97M-V": -1.32}, {"member": "I (monomer)", "note": "Its own record lists a doubt.", "r²SCAN+rVV10": -1.78, "HSE06-D3(BJ)": -1.97, "rev-vdW-DF2": -1.34, "RPBE": 0.33, "ωB97M-V": -1.79}, {"member": "Me", "r²SCAN+rVV10": -1.11, "HSE06-D3(BJ)": -1.08, "rev-vdW-DF2": -0.87, "RPBE": 0.11, "ωB97M-V": -1.08}, {"member": "NEt₂ (monomer)", "note": "Its own record lists a doubt. Its largest rise ends at a product far above its lowest.", "r²SCAN+rVV10": -1.84, "HSE06-D3(BJ)": -1.79, "rev-vdW-DF2": -1.5, "RPBE": 0.61}, {"member": "NMe₂ (monomer)", "note": "Its own record lists a doubt. Its path starts with one bond already parted, for which no saddle was located.", "r²SCAN+rVV10": -1.96, "HSE06-D3(BJ)": -1.87, "rev-vdW-DF2": -1.62, "RPBE": 0.39, "ωB97M-V": -1.88}, {"member": "acac", "note": "Its own record lists a doubt. Its largest rise ends at a product far above its lowest.", "r²SCAN+rVV10": -1.49, "HSE06-D3(BJ)": -1.37, "rev-vdW-DF2": -1.11, "RPBE": 1.69, "ωB97M-V": -1.47}, {"member": "iPr", "r²SCAN+rVV10": -1.45, "HSE06-D3(BJ)": -1.38, "rev-vdW-DF2": -1.15, "RPBE": 0.52}, {"member": "tBu", "note": "Its own record lists a doubt.", "r²SCAN+rVV10": -1.2, "HSE06-D3(BJ)": -1.12, "rev-vdW-DF2": -0.91, "RPBE": 0.93, "ωB97M-V": -1.26}], "agreement": {"margin": 0.03, "all methods but RPBE": {"on_each_member's_sign": {"agree": 9, "disagree": 0}, "on_each_pair's_order": {"agree": 30, "disagree": 4, "too_close_to_tell": 2}}, "all methods": {"on_each_member's_sign": {"agree": 1, "disagree": 8}, "on_each_pair's_order": {"agree": 18, "disagree": 15, "too_close_to_tell": 3}}, "HSE06-D3(BJ) against r²SCAN+rVV10": {"on_each_member's_sign": {"agree": 9, "disagree": 0}, "on_each_pair's_order": {"agree": 30, "disagree": 3, "too_close_to_tell": 3}, "mean_difference": 0.0267, "mean_absolute_difference_as_percent_of_the_mean_size": 5.7, "mean_absolute_difference_in_changes_between_members_as_percent_of_their_mean_size": 28.5}, "rev-vdW-DF2 against r²SCAN+rVV10": {"on_each_member's_sign": {"agree": 9, "disagree": 0}, "on_each_pair's_order": {"agree": 34, "disagree": 1, "too_close_to_tell": 1}, "mean_difference": 0.326, "mean_absolute_difference_as_percent_of_the_mean_size": 20.9, "mean_absolute_difference_in_changes_between_members_as_percent_of_their_mean_size": 18.0}, "ωB97M-V against r²SCAN+rVV10": {"on_each_member's_sign": {"agree": 7, "disagree": 0}, "on_each_pair's_order": {"agree": 20, "disagree": 0, "too_close_to_tell": 1}, "mean_difference": 0.0114, "mean_absolute_difference_as_percent_of_the_mean_size": 2.0, "mean_absolute_difference_in_changes_between_members_as_percent_of_their_mean_size": 12.1}, "RPBE against r²SCAN+rVV10": {"on_each_member's_sign": {"agree": 1, "disagree": 8}, "on_each_pair's_order": {"agree": 19, "disagree": 15, "too_close_to_tell": 2}, "mean_difference": 2.08, "mean_absolute_difference_as_percent_of_the_mean_size": 133.2, "mean_absolute_difference_in_changes_between_members_as_percent_of_their_mean_size": 179.7}}}, {"quantity": "the reaction energy, in eV", "methods_and_checks": ["Plane-wave PAW DFT on slabs in the DFT code, with no zero-point terms. A learned potential proposed the structures, r²SCAN+rVV10 converged them, and any other method is a single point on those. This sort of step missed our check against measurements. Against 4 measured apparent activation energies, of silanes with silica's OH and of water with Al–CH₃, with zero-point terms added, r²SCAN+rVV10 was off by 0.27 eV on average (31% of their mean size), and too low in 2. On the same structures the error was 0.26 eV (30%) in HSE06-D3(BJ), 0.28 eV (33%) in rev-vdW-DF2, 0.48 eV (56%) in RPBE. Of 5 differences over 0.3 eV between those cases, r²SCAN+rVV10 had the right sign in 3, and was off by 0.45 eV (55%) on average. One reference was measured in supercritical CO₂, and one is our slope through two measured rates. No barrier of a metal precursor, or on a nitride, was checked. As a rough test of energies, one molecule's ligand exchanges in r²SCAN+rVV10 released this share of a whole cycle's measured heat, which includes the film's condensation: 72% for Al₂O₃. RPBE has no dispersion term, so can put a state that dispersion binds, as it does a large adsorbed molecule, far too high. The methods' agreement is therefore also counted without it."], "members": [{"member": "Br (monomer)", "note": "Its own record lists a doubt. Its largest rise ends at a product far above its lowest.", "r²SCAN+rVV10": -1.22, "HSE06-D3(BJ)": -1.25, "rev-vdW-DF2": -0.88, "RPBE": -0.07, "ωB97M-V": -1.22}, {"member": "Et", "note": "Its own record lists a doubt.", "r²SCAN+rVV10": -2.27, "HSE06-D3(BJ)": -2.2, "rev-vdW-DF2": -1.94, "RPBE": -0.78, "ωB97M-V": -2.25}, {"member": "I (monomer)", "note": "Its own record lists a doubt.", "r²SCAN+rVV10": -1.05, "HSE06-D3(BJ)": -1.15, "rev-vdW-DF2": -0.71, "RPBE": 0.18, "ωB97M-V": -1.1}, {"member": "Me", "r²SCAN+rVV10": -2.07, "HSE06-D3(BJ)": -1.98, "rev-vdW-DF2": -1.78, "RPBE": -0.91, "ωB97M-V": -2.02}, {"member": "NEt₂ (monomer)", "note": "Its own record lists a doubt. Its largest rise ends at a product far above its lowest.", "r²SCAN+rVV10": -1.9, "HSE06-D3(BJ)": -1.89, "rev-vdW-DF2": -1.58, "RPBE": -0.54}, {"member": "NMe₂ (monomer)", "note": "Its own record lists a doubt.", "r²SCAN+rVV10": -2.16, "HSE06-D3(BJ)": -2.04, "rev-vdW-DF2": -1.8, "RPBE": -0.32, "ωB97M-V": -2.1}, {"member": "acac", "note": "Its own record lists a doubt. Its largest rise ends at a product far above its lowest.", "r²SCAN+rVV10": -0.94, "HSE06-D3(BJ)": -0.94, "rev-vdW-DF2": -0.75, "RPBE": 0.7, "ωB97M-V": -0.95}, {"member": "iPr", "r²SCAN+rVV10": -2.37, "HSE06-D3(BJ)": -2.33, "rev-vdW-DF2": -2.1, "RPBE": -1.29}, {"member": "tBu", "note": "Its own record lists a doubt.", "r²SCAN+rVV10": -2.47, "HSE06-D3(BJ)": -2.42, "rev-vdW-DF2": -2.16, "RPBE": -1.3, "ωB97M-V": -2.44}], "agreement": {"margin": 0.03, "all methods but RPBE": {"on_each_member's_sign": {"agree": 9, "disagree": 0}, "on_each_pair's_order": {"agree": 34, "disagree": 1, "too_close_to_tell": 1}}, "all methods": {"on_each_member's_sign": {"agree": 7, "disagree": 2}, "on_each_pair's_order": {"agree": 31, "disagree": 4, "too_close_to_tell": 1}}, "HSE06-D3(BJ) against r²SCAN+rVV10": {"on_each_member's_sign": {"agree": 9, "disagree": 0}, "on_each_pair's_order": {"agree": 36, "disagree": 0}, "mean_difference": 0.0278, "mean_absolute_difference_as_percent_of_the_mean_size": 3.1, "mean_absolute_difference_in_changes_between_members_as_percent_of_their_mean_size": 11.4}, "rev-vdW-DF2 against r²SCAN+rVV10": {"on_each_member's_sign": {"agree": 9, "disagree": 0}, "on_each_pair's_order": {"agree": 34, "disagree": 1, "too_close_to_tell": 1}, "mean_difference": 0.306, "mean_absolute_difference_as_percent_of_the_mean_size": 16.7, "mean_absolute_difference_in_changes_between_members_as_percent_of_their_mean_size": 8.1}, "ωB97M-V against r²SCAN+rVV10": {"on_each_member's_sign": {"agree": 7, "disagree": 0}, "on_each_pair's_order": {"agree": 21, "disagree": 0}, "mean_difference": 0.0143, "mean_absolute_difference_as_percent_of_the_mean_size": 1.8, "mean_absolute_difference_in_changes_between_members_as_percent_of_their_mean_size": 6.0}, "RPBE against r²SCAN+rVV10": {"on_each_member's_sign": {"agree": 7, "disagree": 2}, "on_each_pair's_order": {"agree": 32, "disagree": 3, "too_close_to_tell": 1}, "mean_difference": 1.35, "mean_absolute_difference_as_percent_of_the_mean_size": 73.7, "mean_absolute_difference_in_changes_between_members_as_percent_of_their_mean_size": 43.1}}}]}